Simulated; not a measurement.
{"formula": "NiCu4Zn", "space_group": "C2/m", "property": "Bader charges", "method": {"name": "r²SCAN, with Bader's analysis of the density", "program": "our DFT code", "known_error": "In our tests on over 100 crystals, our DFT code's and VASP's mean charges of an element differed by 0.01 e in the median, and by about 0.3 e at most, in perchlorates, where our DFT code's match a calculation with all the electrons."}, "notes": ["A Bader charge is not an oxidation state: in a salt it's usually smaller, and in an alloy it also counts how the atoms share the space.", "Our own script averages the atoms' charges, and gives any maximum of the density on a bond between two like atoms of a non-metal or metalloid to those atoms.", "Electrons between the atoms, as in an electride, count as an atom's unless the density has a maximum there."], "structure": {"cell": {"a": 4.394, "b": 7.615, "c": 4.387, "beta": 109.75}, "sites": [["Ni", "2a", 0, 0, 0], ["Cu", "4g", 0, 0.3312, 0], ["Cu", "4h", 0, 0.1653, 0.5], ["Zn", "2d", 0, 0.5, 0.5]], "relaxed_in": "r²SCAN", "starting_structure": "a calculated one from the Alexandria database"}, "values": {"mean_charges_e": {"Ni": -0.13, "Cu": -0.03, "Zn": 0.26}, "mean_basin_volumes_Å3": {"Ni": 11.8, "Cu": 11.5, "Zn": 11.3}}, "ground_state": {"method": "r²SCAN", "program": "our DFT code", "energy_above_hull_meV_per_atom": 43, "magnetic_order": "none"}, "run_times": {"this_property": ["Our DFT code, r²SCAN single point with Bader charges (6 atoms, 11×11×11 k-mesh): 47 s on 4 vCPUs (AMD EPYC)."]}}